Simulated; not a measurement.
{"formula": "LaSc2Ag2In2", "space_group": "R-3m", "property": "electric field gradients and quadrupole couplings", "method": {"name": "r²SCAN", "program": "dft", "known_error": "In our tests on 74 crystals, 83 quadrupole couplings of various elements lay typically 10% from the measured ones, and within 25% four times in five, though small ones can be far off."}, "notes": ["The gradients are for atoms at rest. Vzz is the tensor's principal value of largest size. A coupling is the size of eQVzz/h, for the isotope's tabulated quadrupole moment Q (Stone, IAEA, INDC(NDS)-0833, 2021).", "Spin–orbit coupling is left out, which can move the gradients at and beside In. In our tests it moved some heavy elements' by next to nothing, and Bi's in Bi₂Se₃ by over half."], "caution": "Some of these results are doubtful; see the notes after them.", "structure": {"cell": {"a": 4.737, "c": 26.227}, "sites": [["La", "3a", 0, 0, 0], ["Sc", "6c", 0, 0, 0.137], ["Ag", "6c", 0, 0, 0.4419], ["In", "6c", 0, 0, 0.2548]], "relaxed_in": "r²SCAN", "starting_structure": "a calculated one from the Alexandria database"}, "values": {"sites": {"La": {"Vzz_1e21_V_per_m2": 1.65, "asymmetry": 0.0, "isotope": "139La", "quadrupole_coupling_size_MHz": 8.21, "highest_NQR_line_MHz": 1.76}, "Sc": {"Vzz_1e21_V_per_m2": 1.8, "asymmetry": 0.0, "isotope": "45Sc", "quadrupole_coupling_size_MHz": 9.59, "highest_NQR_line_MHz": 2.05}, "Ag": {"Vzz_1e21_V_per_m2": 1.9, "asymmetry": 0.0}, "In": {"Vzz_1e21_V_per_m2": -4.05, "asymmetry": 0.0, "Vzz_axis": "along c (towards a neighbouring Sc)", "isotope": "115In", "quadrupole_coupling_size_MHz": 75.6, "highest_NQR_line_MHz": 12.6}}}, "ground_state": {"method": "r²SCAN", "program": "dft", "energy_above_hull_meV_per_atom": 79, "magnetic_order": "none"}, "notes_on_the_results": {"notes": ["By Löwdin's projections, In's p orbital along the axis of Vzz holds 1.01 electrons, and the two across it 0.96 each on average. These counts move charge from anions to cations, so they compare only between sites with like neighbours, and to about 0.03 electron. In our tests an imbalance of under 0.2 electron followed the gradient poorly.", "At La, Sc and Ag, a coarser mesh of k-points may change the gradient by up to a quarter, or by 0.04 × 10²¹ V/m² where it is small."]}, "run_times": {"this_property": ["r²SCAN single point with electric field gradients (7 atoms, 2,916 k-points): 23 s on 16 vCPUs (Intel Xeon).", "r²SCAN single point with electric field gradients (7 atoms, 1,323 k-points): 51 s on 4 vCPUs (Intel Xeon).", "r²SCAN single point (7 atoms, 578 k-points): 41 s on 4 vCPUs (Intel Xeon).", "Together these used 12 vCPU-minutes."]}}